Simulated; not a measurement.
{"formula": "GaSbO4", "space_group": "I4_1md", "property": "spontaneous polarisation and its reversal", "method": {"name": "r²SCAN, by the Berry phase along a path from a relaxed non-polar structure, at 0 K", "program": "The DFT code, with our own scripts for that structure, the path, the branch and the barrier", "known_error": "No measurement tests this route's polarisation, but those of 22 ferroelectric phases were typically 28% from the measured ones in our tests."}, "notes": ["The polarisation by this route is the change from the reference, a non-polar structure halfway to the reversed crystal, on the one branch that the Berry phase follows over 7 points of a path from there to the crystal, which are interpolated and not relaxed. It is the charge that this route carries, and one that moves other atoms, or turns whole molecules, can give another size or the opposite sign.", "The reference was relaxed with its symmetry held, and is given with its own axes, origin and order of sites.", "The shifts of the crystal's sites run from the reference to the crystal, and are measured from the mean of the O atoms.", "The ideal field comes from the path's steepest slope of the energy against the polarisation, with the whole crystal turning over at once. Real crystals switch at far lower fields, by moving the walls between domains, if they don't break down first.", "The search went on to far references, which take a large shear, or a shift of over 1.2 Å for some atom or 0.56 Å as a root mean square.", "References were sought only in the crystal's primitive cell. An antipolar order that needs a larger cell wasn't tried, and could lie far lower, even below the crystal.", "The values leave out spin–orbit coupling.", "The remaining notes are on the crystal's structure and ground state.", "The gap in r²SCAN is typically 20 to 30% too narrow, by our tests."], "caution": "Some of these results are doubtful; see the notes after them.", "structure": {"cell": {"a": 6.509, "c": 6.091}, "sites": [["Ga", "4a", 0, 0, 0], ["Sb", "4a", 0, 0, 0.4858], ["O", "8b", 0, 0.1917, 0.7418], ["O", "8b", 0, 0.1976, 0.2445]], "relaxed_in": "r²SCAN", "starting_structure": "a calculated one from the Open Quantum Materials Database"}, "values": {"spontaneous_polarisation_μC_per_cm2": null, "switching_barrier_upper_bound_meV_per_atom": 363, "polar_well_depth_upper_bound_meV_per_atom": 233, "ideal_switching_field_upper_bound_MV_per_cm": 133, "polarisation_by_this_route_μC_per_cm2": 147, "its_components_along_the_axes_μC_per_cm2": {"c": 147}, "quanta_between_branches_μC_per_cm2": {"c": 75.6}, "shifts_along_the_polarisation_Å": {"Ga": 0.8, "Sb": 0.72, "O1": 0.47, "O2": -0.47}, "reference_band_gap_eV": 1.22, "reference_energy_above_the_crystal_meV_per_atom": 233, "reference_structure": {"space_group": "I4_1/amd", "origin_choice": 2, "cell": {"a": 6.337, "c": 6.658}, "sites": [["Ga", "4a", 0, 0.75, 0.125], ["Sb", "4b", 0, 0.25, 0.375], ["O", "16h", 0, 0.0574, 0.6722]]}}, "ground_state": {"method": "r²SCAN", "program": "dft", "energy_above_hull_meV_per_atom": 0, "magnetic_order": "none"}, "notes_on_the_results": {"notes": ["The polarisation is given as this route's and not as the crystal's, since a path with a barrier of over 300 meV per atom doesn't show that a field could reverse the crystal.", "The path has a hump, 51% of the way from the crystal to the reference. It may be far smaller or absent on a better path, and another route could be easier. Without the hump, the barrier would be the reference's own height.", "The path has a gap at every point that was calculated.", "Another reference, in space group I4_1/amd, lies 721 meV per atom above the crystal. It gives no polarisation, since it has no gap, or one under 0.15 eV, in r²SCAN (whose gaps are usually too narrow).", "A far one, in space group Imma, lies 569 meV per atom above the crystal. It gives no polarisation, since it has no gap, or one under 0.15 eV, in r²SCAN (whose gaps are usually too narrow)."]}, "run_times": {"this_property": ["r²SCAN relaxation, 4 runs (12 atoms, 4×4×4 k-mesh): from 6 s (2 steps) to 21 s (12 steps) on 4 vCPUs (Intel Xeon), summing to 47 s.", "r²SCAN relaxation, 3 runs (12 atoms): from 11 s (256 k-points, 5 steps) to 13 s (720 k-points, 3 steps) on 16 vCPUs (Intel Xeon), summing to 37 s.", "r²SCAN single point, 2 runs (12 atoms): 8 s (7×7×7 k-mesh) and 22 s (576 k-points) on 4 vCPUs (Intel Xeon).", "r²SCAN single point with band energies, 2 runs (12 atoms, 4×4×4 k-mesh): 5 s (bands at 8 k-points) and 12 s (bands at 59 k-points) on 4 vCPUs (Intel Xeon).", "r²SCAN single point with Berry-phase polarisation, 7 runs (12 atoms, 6×6×6 k-mesh): 14 to 18 s each on 4 vCPUs (Intel Xeon), summing to 1.8 min.", "Together these used 23 vCPU-minutes."]}}